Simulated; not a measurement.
{"material": "amorphous Si oxynitride with 50% N", "nominal_atomic_percent": {"N": 30.77, "O": 30.77, "Si": 38.46}, "how_its_cells_were_made": "The learned potential PET-MAD-S 1.6 cooled 6 melts of about 104 atoms (starting temperature 3800 to 4400 K) at 83 to 98 K/ps, with its pressure corrected to DFT's, to 45% of their starting temperature, and then to 300 K in a few ps. VASP, in r²SCAN+rVV10 without spin, then relaxed each glass's atoms and volume at 0 K. Springs kept the hot anions from pairing. So fast a quench leaves more disorder than a real glass has, and the composition may really crystallise or unmix.", "cell": "Number 6 of 6. One cell's values scatter about the glass's.", "atoms_in_the_cell": {"N": 32, "O": 32, "Si": 40}, "structure": {"method": "A learned potential's quench, last relaxed in r²SCAN+rVV10 by our DFT code.", "cubic_cell_side_angstrom": 10.967, "positions_angstrom": {"N": [[2.18, 4.86, 3.76], [2.29, 10.95, 10.7], [8.36, 4.57, 6.27], [3.69, 1.91, 9.16], [2.53, 3.69, 6.41], [0.0, 2.1, 2.86], [5.42, 4.49, 9.09], [6.12, 2.59, 2.56], [10.85, 4.44, 7.82], [4.72, 5.01, 2.68], [9.92, 2.1, 10.7], [3.97, 0.77, 6.56], [6.88, 6.39, 9.71], [8.75, 1.55, 8.59], [10.05, 10.41, 9.55], [4.47, 2.35, 4.32], [2.56, 4.43, 9.15], [1.87, 2.0, 4.75], [8.42, 4.1, 9.6], [10.57, 8.44, 7.66], [7.51, 1.66, 6.02], [1.62, 8.74, 9.03], [8.52, 10.48, 6.76], [10.09, 8.09, 3.01], [6.42, 0.2, 2.09], [6.33, 4.24, 4.87], [10.19, 8.28, 10.74], [8.84, 9.81, 1.32], [5.54, 9.35, 6.55], [4.54, 6.25, 0.05], [0.99, 9.14, 1.76], [10.88, 3.93, 5.06]], "O": [[4.16, 3.63, 0.27], [6.15, 0.76, 8.28], [8.64, 1.7, 1.87], [8.57, 3.06, 4.05], [1.6, 6.28, 7.42], [9.37, 6.47, 9.02], [10.05, 1.38, 5.3], [3.56, 9.66, 4.65], [7.08, 2.02, 10.83], [1.46, 8.02, 4.34], [4.94, 7.3, 8.24], [3.25, 8.47, 0.02], [3.78, 6.92, 4.7], [5.69, 0.04, 4.5], [2.46, 8.49, 6.58], [8.48, 10.83, 3.89], [0.86, 1.39, 8.87], [6.32, 6.64, 6.1], [8.1, 6.31, 4.12], [3.16, 7.1, 2.26], [0.09, 0.39, 1.05], [9.14, 8.28, 5.38], [7.77, 7.98, 7.61], [0.58, 10.5, 4.05], [7.76, 8.86, 9.86], [7.42, 8.64, 3.24], [1.98, 5.81, 0.43], [1.7, 2.81, 10.96], [2.29, 0.54, 2.41], [10.96, 4.77, 10.4], [4.03, 10.2, 8.9], [6.58, 4.57, 0.63]], "Si": [[0.59, 8.98, 3.44], [5.5, 1.18, 3.39], [2.91, 8.23, 5.05], [7.25, 5.61, 5.31], [1.33, 7.89, 7.55], [7.07, 1.7, 1.48], [4.05, 3.56, 9.58], [3.37, 5.93, 3.4], [10.02, 4.4, 6.39], [8.66, 7.82, 3.9], [7.61, 0.82, 7.55], [2.88, 9.57, 9.86], [7.7, 10.13, 2.61], [10.28, 1.09, 9.33], [4.49, 0.66, 8.22], [4.69, 10.38, 5.62], [1.66, 3.79, 4.84], [10.94, 8.97, 9.31], [10.3, 8.71, 1.42], [9.89, 4.94, 9.22], [7.6, 3.21, 5.37], [9.09, 8.87, 6.86], [8.04, 7.39, 9.17], [3.32, 2.13, 5.66], [2.14, 1.55, 9.94], [1.22, 1.01, 3.57], [10.11, 2.63, 4.23], [6.93, 4.73, 10.0], [5.95, 7.9, 7.04], [1.58, 4.46, 10.58], [1.53, 10.67, 1.23], [10.17, 1.68, 1.38], [8.98, 9.57, 10.64], [5.0, 4.85, 1.0], [8.42, 2.46, 10.0], [3.14, 6.98, 0.67], [8.67, 0.51, 5.35], [5.31, 3.69, 3.6], [1.78, 4.65, 7.64], [5.21, 6.25, 9.44]]}}, "density": {"method": "The volume that VASP's r²SCAN+rVV10 gave after the learned potential's quench.", "known_error": "It was 4% from the measured density (root mean square) in 45 oxide glasses and dense films.", "g_per_cm3": 2.62}, "thermal_conductivity": {"method": "Calculated by the harmonic theory of Allen and Feldman, in r²SCAN+rVV10 without spin, by our plane-wave PAW DFT code. That relaxed the cell's atoms again at its volume, to 0.003 eV/Å, and found its force constants by perturbation theory, at 500 eV and Γ. They were interpolated to 4×4×4 wavevectors, with the long-ranged forces of the Born charges. A mode's diffusivity sums its couplings to the others by the heat flux, and we gave that sum's delta function a Gaussian's standard deviation of 1.6 meV, which is four spacings of the lower half of the modes. The modes have Bose–Einstein statistics, and the structure is frozen at every temperature. Anharmonicity, the long free paths of sound waves, any electrons' heat and a film's interfaces are left out.", "known_error": "It usually reads low, and it failed its check on films. For about 55 bulk oxide glasses at room temperature, it gave a median 0.8 of the measured value, and 0.65 to 1.1 for eight in ten. About a quarter of those were measured as diffusivities, which we multiplied by our own heat capacities. For 19 oxide and nitride films the median was 0.8 too, but that range was 0.5 to 1.6, and it predicted the changes between one laboratory's films no better than assuming none. In–Zn and In–Ga–Zn oxides read 0.45 to 0.75, and no oxide of Hf or Zr could be checked. Other temperatures are nearly unchecked, and the cold values can be much lower still, as Si₃N₄'s was at 100 K.", "at_300_k_w_per_m_k": 1.04, "along_x_y_and_z_at_300_k_w_per_m_k": [0.981, 1.08, 1.07], "by_temperature_w_per_m_k": {"100 K": 0.413, "150 K": 0.638, "200 K": 0.81, "250 K": 0.941, "300 K": 1.04, "400 K": 1.18, "500 K": 1.27, "600 K": 1.33}}, "dielectric_response": {"method": "Perturbation theory in r²SCAN+rVV10 by our DFT code, on a shifted 2×2×2 mesh, with the ions' part from the harmonic modes at Γ. One soft mode can dominate that part in a cell.", "known_error": "These weren't themselves checked against measurements. In 356 oxide cells both constants were a median 2% above those of a method in VASP, whose static constant erred by about 25% against measured oxides. That one was 1.6 to 1.8 times too high for five of nine films with much La or Zr, and only 0.4 to 0.6 of the four highest measured constants, those of Nb₂O₅, SrTa₂O₆, LaLuO₃ and a bismuth borate.", "electronic_dielectric_constant": 3.01, "static_dielectric_constant": 5.74, "mean_born_charges_e": {"N": -2.15, "O": -1.84, "Si": 3.19}}, "run_times": ["r²SCAN+rVV10 relaxation, perturbation theory with a field and Allen–Feldman sums in our DFT code (104 atoms): 396 s on 16 vCPUs (AMD EPYC)."]}